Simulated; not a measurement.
{"formula": "C9H9F3N2O3S", "space_group": "P2_1", "property": "band gap under pressure", "method": {"name": "r²SCAN+rVV10, from cells of slightly less and more volume with the shape and atoms relaxed, at 0 K", "program": "dft", "known_error": "In our tests of r²SCAN on nine mostly stiff crystals without moments, the gap's dE/d ln V was on average 1.0 eV from the measured one and its dE/dP 7 meV per GPa, though a soft crystal's error per GPa can be many times that."}, "notes": ["Its molecules, chains or layers are only weakly bound to one another, so the modulus, and any slope per GPa, is rough.", "The remaining notes are on the crystal's structure and ground state.", "In a crystal of molecules, the gap in r²SCAN+rVV10 was typically 35 to 45% narrower than by G₀W₀ in our tests."], "caution": "Some of these results are doubtful; see the notes after them.", "values": {"gap_slope_with_pressure_meV_per_GPa": -33.9, "gap_slope_with_log_volume_eV": 0.52, "least_direct_gap_slope_with_log_volume_eV": 0.48, "hydrostatic_bulk_modulus_GPa": 15.4}, "structure": {"cell": {"a": 6.76, "b": 9.688, "c": 8.101, "beta": 99.53}, "sites": [["C", "2a", 0.0391, 0, 0.1071], ["C", "2a", 0.1698, 0.4901, 0.8457], ["C", "2a", 0.1687, 0.4786, 0.6569], ["C", "2a", 0.2464, 0.6274, 0.1085], ["C", "2a", 0.2889, 0.6109, 0.9289], ["C", "2a", 0.3147, 0.4003, 0.2478], ["C", "2a", 0.3695, 0.8587, 0.5672], ["C", "2a", 0.438, 0.3146, 0.3471], ["C", "2a", 0.4425, 0.085, 0.7028], ["H", "2a", 0.0982, 0.8984, 0.0853], ["H", "2a", 0.1198, 0.6545, 0.5321], ["H", "2a", 0.1425, 0.0536, 0.203], ["H", "2a", 0.1154, 0.3757, 0.6173], ["H", "2a", 0.1669, 0.3686, 0.1866], ["H", "2a", 0.1848, 0.0293, 0.5455], ["H", "2a", 0.2462, 0.3973, 0.9015], ["H", "2a", 0.2878, 0.7306, 0.1548], ["H", "2a", 0.3225, 0.4885, 0.6324], ["O", "2a", 0.0409, 0.5765, 0.5625], ["O", "2a", 0.2516, 0.787, 0.47], ["O", "2a", 0.3899, 0.2026, 0.7258], ["N", "2a", 0.324, 0.9923, 0.6028], ["N", "2a", 0.3709, 0.5332, 0.2231], ["S", "2a", 0.0199, 0.102, 0.9124], ["F", "2a", 0.2347, 0.7329, 0.8466], ["F", "2a", 0.3855, 0.1837, 0.3679], ["F", "2a", 0.4891, 0.5951, 0.9269]], "relaxed_in": "r²SCAN+rVV10", "starting_structure": "a measured one from the Crystallography Open Database"}, "ground_state": {"method": "r²SCAN+rVV10", "program": "dft", "energy_above_hull_meV_per_atom": 269, "band_gap_eV": 3.61, "magnetic_order": "none"}, "notes_on_the_results": {"notes": ["With 2% less and more volume (steps of 0.02 in ln V), and the shape and atoms relaxed, the pressure changes by +0.34 and −0.28 GPa, which is a bulk modulus of 15.4 GPa. Each 1% of volume changes a by 0.63%, b by 0.09% and c by 0.34%, and the angles too.", "The r²SCAN+rVV10 gap changes by −11 meV when squeezed and by +10 meV when stretched, so dE/d ln V is 0.52 eV and dE/dP is −33.9 meV per GPa.", "The least direct gap changes by −12 meV when squeezed and by +7 meV when stretched, so its dE/d ln V is 0.48 eV and its dE/dP is −30.9 meV per GPa. The two sides differ, so that slope is rough.", "A slope of under 1 eV in the volume is within the method's error, so even its sign is unsure.", "The remaining notes are on the crystal's structure and ground state.", "Its volume ends 5% smaller than in the measured structure from which it began. The calculation leaves out thermal and zero-point expansion."]}, "run_times": {"this_property": ["r²SCAN+rVV10 relaxation in a fixed cell, 9 runs (54 atoms, 80 k-points): from 31 s (4 steps) to 7.8 min (11 steps) on 16 vCPUs, summing to 17 min.", "r²SCAN+rVV10 single point with band energies, 3 runs (54 atoms, 20 k-points): from 12 s (bands at 42 k-points) to 29 s (bands at 75 k-points) on 16 vCPUs (AMD EPYC), summing to 54 s.", "Together these used 4.7 vCPU-hours."]}}